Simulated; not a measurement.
{"formula": "C20H20AsF6O4S8", "space_group": "P-1", "property": "orbital make-up of the electronic states", "method": {"name": "r²SCAN+rVV10, with Löwdin's projections of the states", "program": "our DFT code", "known_error": "In our tests on 61 crystals, our DFT code and VASP agreed within 0.05 eV on a centre and 1 point on a share nine times in ten, but another choice of orbitals often changes a share by 10 to 60% of itself, and typically moves a centre by 0.1 eV, or by 0.3 for an early metal's d and 0.7 for a metal's p."}, "notes": ["Our DFT code projects the states on free atoms' orbitals, made orthogonal by Löwdin's method, and our own script averages over energy, so counts and shares are approximate.", "A shell's centre is the mean energy of the middle 80% of its filled states, over all its element's atoms, and its marks are the means around their 10% and 90% points. Its count includes its share of the bonds, so a formally empty shell has one too.", "Energies are from the Fermi level, and states are counted down to −12 eV, or −17 for As 4s. A shell may have gaps between its marks, so its centre is a mean and needn't be a level. Weight in a distant band can pull a mark far out, and the centre too.", "Densities of states are of both spins, and are converged to about 5%, except beside narrow peaks and in dips. Those at the Fermi level are averaged over about 0.1 eV, so beside a steep edge they take in its tail.", "The rest of the states lies in shells that aren't named, such as most elements' outer s, or in no orbital, as between the atoms."], "caution": "Some of these results are doubtful; see the notes after them.", "values": {"filled_shells": {"C 2p": {"electrons_per_atom": 2.6, "centre_eV": -6.86, "lower_mark_eV": -10.1, "upper_mark_eV": -3.2}, "H 1s": {"electrons_per_atom": 0.6, "centre_eV": -6.86, "lower_mark_eV": -9.8, "upper_mark_eV": -4.5}, "As 4s": {"electrons_per_atom": 0.6, "centre_eV": -13.3, "lower_mark_eV": -13.3, "upper_mark_eV": -13.3}, "As 4p": {"electrons_per_atom": 0.9, "centre_eV": -9.53, "lower_mark_eV": -9.6, "upper_mark_eV": -9.0}, "O 2p": {"electrons_per_atom": 4.0, "centre_eV": -6.53, "lower_mark_eV": -10.1, "upper_mark_eV": -2.9}, "S 3p": {"electrons_per_atom": 3.7, "centre_eV": -5.5, "lower_mark_eV": -9.4, "upper_mark_eV": -2.4}, "F 2p": {"electrons_per_atom": 5.4, "centre_eV": -6.57, "lower_mark_eV": -9.2, "upper_mark_eV": -5.2}}, "states_at_the_fermi_level_per_eV_per_atom": 0.06, "mean_states_per_eV_per_atom_in_ranges_from_the_fermi_level": {"−1.5 to 0 eV": 0.043, "−0.3 to 0 eV": 0.049, "0 to 0.3 eV": 0.056, "0 to 1.5 eV": 0.045}, "shares_at_the_fermi_level_percent": {"S 3p": 55, "C 2p": 37, "O 2p": 5, "H 1s": 1, "the rest": 2}, "states_at_the_fermi_level_per_eV_per_atom_of_its_element": {"C 2p": 0.066, "H 1s": 0.001, "As 4s": 0.0, "As 4p": 0.0, "O 2p": 0.047, "S 3p": 0.24, "F 2p": 0.0}}, "structure": {"cell": {"a": 6.872, "b": 7.514, "c": 14.005, "alpha": 98.44, "beta": 92, "gamma": 114.6}, "sites": [["C", "2i", 0.0975, 0.135, 0.6985], ["C", "2i", 0.1764, 0.3114, 0.6494], ["C", "2i", 0.2399, 0.6538, 0.0871], ["C", "2i", 0.2519, 0.5038, 0.5057], ["C", "2i", 0.2604, 0.5598, 0.2344], ["C", "2i", 0.2676, 0.5052, 0.6911], ["C", "2i", 0.2689, 0.5571, 0.416], ["C", "2i", 0.3151, 0.591, 0.7967], ["C", "2i", 0.3478, 0.7539, 0.2777], ["C", "2i", 0.4344, 0.843, 0.1294], ["H", "2i", 0.0745, 0.9567, 0.3228], ["H", "2i", 0.0923, 0.6748, 0.0921], ["H", "2i", 0.1196, 0.1784, 0.7772], ["H", "2i", 0.181, 0.041, 0.6784], ["H", "2i", 0.2223, 0.6761, 0.8177], ["H", "2i", 0.2534, 0.6029, 0.0119], ["H", "2i", 0.2762, 0.4736, 0.84], ["H", "2i", 0.4189, 0.1794, 0.8734], ["H", "2i", 0.4465, 0.9629, 0.0917], ["H", "2i", 0.4858, 0.6918, 0.815], ["As", "1a", 0, 0, 0], ["O", "2i", 0.2245, 0.4954, 0.1381], ["O", "2i", 0.4158, 0.9086, 0.2299], ["S", "2i", 0.1432, 0.2585, 0.5223], ["S", "2i", 0.1848, 0.382, 0.3091], ["S", "2i", 0.3397, 0.6777, 0.6123], ["S", "2i", 0.3786, 0.8061, 0.4035], ["F", "2i", 0.1536, 0.0734, 0.112], ["F", "2i", 0.1615, 0.8884, 0.9534], ["F", "2i", 0.1693, 0.2211, 0.9637]], "relaxed_in": "r²SCAN+rVV10", "starting_structure": "a measured one from the Crystallography Open Database"}, "ground_state": {"method": "r²SCAN+rVV10", "program": "our DFT code", "energy_above_hull_meV_per_atom": 249, "magnetic_order": "none"}, "notes_on_the_results": {"notes": ["What a shell has below the lowest energy that is counted, as in the 2s bands of N, O and F, is left out, so its count can be short. That limit may run through a band here, so the marks and centres of C 2p and O 2p may depend on it.", "Within 1.5 eV of the Fermi level the density of states, per eV and atom and averaged over about 0.1 eV, is highest (0.25) at +1.45 eV. Unaveraged, it is under 0.002, as in a gap or a very light band, from about +0.23 to +1.33 eV.", "The remaining notes are on the crystal's structure and ground state.", "The ground state's Fermi level lies about 2.0 eV above a gap of about 0.7 eV, with 7 electrons between them for every 59 atoms, and about 0.2 eV below a gap of about 1.1 eV, with 1 hole between them for every 59 atoms."]}, "run_times": {"this_property": ["Our DFT code, r²SCAN+rVV10 single point with density of states (59 atoms, 108 k-points, 550-point k-mesh for the density of states): 5.0 min on 16 vCPUs (AMD EPYC)."]}}